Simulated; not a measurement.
{"formula": "Na3BaSr2BiSb2", "space_group": "Amm2", "property": "electric field gradients and quadrupole couplings", "method": {"name": "r²SCAN+rVV10", "program": "dft", "known_error": "In our tests on 74 crystals, 83 quadrupole couplings of various elements lay typically 10% from the measured ones, and within 25% four times in five, though small ones can be far off."}, "notes": ["The gradients are for atoms at rest. Vzz is the tensor's principal value of largest size. A coupling is the size of eQVzz/h, for the isotope's tabulated quadrupole moment Q (Stone, IAEA, INDC(NDS)-0833, 2021, and for Bi arXiv:2503.19488). A site's number counts its element's sites in the structure's order. The gradients are calculated with harder PAW data than usual, which can change the gradients at elements other than Bi by about a tenth.", "Spin–orbit coupling is left out, which can move the gradients at and beside Bi and Sb. In our tests it moved some heavy elements' by next to nothing, and Bi's in Bi₂Se₃ by over half.", "The remaining notes are on the crystal's structure and ground state.", "Without spin–orbit coupling, the gap in r²SCAN+rVV10 of a compound of Pb, Bi or Po can be far wider than the real one, as it is in PbTe and Bi₂Te₃.", "With spin–orbit coupling a gap in r²SCAN+rVV10 is usually too narrow, so it needn't be nearer the real one than the gap without."], "caution": "Some of these results are doubtful; see the notes after them.", "structure": {"cell": {"a": 4.939, "b": 14.58, "c": 8.256}, "sites": [["Na", "2a", 0, 0, 0], ["Na", "4d", 0, 0.122, 0.3647], ["Ba", "2b", 0.5, 0, 0.6703], ["Sr", "4e", 0.5, 0.2102, 0.0359], ["Bi", "2b", 0.5, 0, 0.2371], ["Sb", "4d", 0, 0.1712, 0.7468]], "relaxed_in": "r²SCAN+rVV10", "starting_structure": "a calculated one from the Open Quantum Materials Database"}, "values": {"sites": {"Na1": {"Vzz_1e21_V_per_m2": -0.165, "asymmetry": 0.94, "isotope": "23Na", "quadrupole_coupling_size_MHz": 0.415, "highest_NQR_line_MHz": 0.236}, "Na2": {"Vzz_1e21_V_per_m2": -0.45, "asymmetry": 0.02, "isotope": "23Na", "quadrupole_coupling_size_MHz": 1.12, "highest_NQR_line_MHz": 0.561}, "Ba": {"Vzz_1e21_V_per_m2": 9.63, "asymmetry": 0.13, "isotope": "137Ba", "quadrupole_coupling_size_MHz": 55.0, "highest_NQR_line_MHz": 27.6}, "Sr": {"Vzz_1e21_V_per_m2": 5.0, "asymmetry": 0.05, "isotope": "87Sr", "quadrupole_coupling_size_MHz": 36.8, "highest_NQR_line_MHz": 6.14}, "Bi": {"Vzz_1e21_V_per_m2": -15.3, "asymmetry": 0.25, "Vzz_axis": "along a", "isotope": "209Bi", "quadrupole_coupling_size_MHz": 156, "highest_NQR_line_MHz": 25.9}, "Sb": {"Vzz_1e21_V_per_m2": 2.59, "asymmetry": 0.46, "isotope": "121Sb", "quadrupole_coupling_size_MHz": 34.0, "highest_NQR_line_MHz": 9.83}}}, "ground_state": {"method": "r²SCAN+rVV10", "program": "dft", "energy_above_hull_meV_per_atom": 3, "magnetic_order": "none"}, "notes_on_the_results": {"notes": ["By Löwdin's projections, Bi's p orbital along the axis of Vzz holds 1.53 electrons, and the two across it 1.42 each on average. These counts move charge from anions to cations, so they compare only between sites with like neighbours, and to about 0.03 electron. In our tests an imbalance of under 0.2 electron followed the gradient poorly.", "Where the asymmetry is near 1, Vzz's sign and axis say little."]}, "run_times": {"this_property": ["r²SCAN+rVV10 single point with electric field gradients (9 atoms, 144 k-points, 800 eV cutoff): 2.9 min on 4 vCPUs (Intel Xeon).", "r²SCAN+rVV10 single point (9 atoms, 144 k-points): 68 s on 4 vCPUs (Intel Xeon).", "Together these used 16 vCPU-minutes."]}}